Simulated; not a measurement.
{"formula": "Cu2Cr3TaS8", "space_group": "R-3m", "property": "band gap", "method": {"name": "HSE06, without phonons or spin–orbit coupling", "program": "dft", "known_error": "In our tests on 44 magnetic insulators of 3d metals, HSE06 missed the measured gap, mostly an edge of absorption, by 0.7 eV on average, and was usually too wide."}, "notes": ["Whether the gap is direct is judged in the zone of the magnetic cell, which is twice as large as the crystal's primitive cell and folds its bands.", "HSE06 can open a false gap in a magnetic chalcogenide, pnictide or intermetallic compound of V, Cr, Fe, Co or Ni that is really a metal, or make a real gap far too wide: in one of our tests three times the measured one.", "HSE06 with spin–orbit coupling isn't set up here for magnets.", "Spin–orbit coupling, which is left out, may change this gap.", "The remaining notes are on the crystal's structure and ground state.", "r²SCAN can choose the wrong magnetic order, or give one to a crystal that really has none."], "caution": "The crystal's structure or ground state is in some doubt; see the notes after the results.", "structure": {"cell": {"a": 7.084, "c": 16.985}, "sites": [["Cu", "6c", 0, 0, 0.3729], ["Cr", "9d", 0.5, 0, 0.5], ["Ta", "3a", 0, 0, 0], ["S", "6c", 0, 0, 0.2408], ["S", "18h", 0.1599, 0.8401, 0.0862]], "relaxed_in": "r²SCAN", "starting_structure": "a calculated one from the Materials Project"}, "values": {"band_gap_eV": 0.51, "gap_type": "direct", "least_direct_gap_eV": 0.51, "band_gap_with_spin_orbit_eV": null}, "ground_state": {"method": "r²SCAN", "program": "dft", "energy_above_hull_meV_per_atom": 0, "band_gap_eV": 0.06, "band_gap_with_spin_orbit_eV": 0.0, "magnetic_order": "antiferromagnetic"}, "notes_on_the_results": {"notes": ["The remaining notes are on the crystal's structure and ground state.", "Calculated moments can open a gap as narrow as this crystal's in one that is really a metal, as r²SCAN's do in TaSe₂, though a real gap may also be wider."]}, "run_times": {"this_property": ["HSE06 single point with band energies, 2 runs (28 atoms, 25 k-points, spin-polarised): 73 s (bands at 2 k-points) and 74 s (bands at 3 k-points) on 32 vCPUs (AMD EPYC).", "PBEsol+U single point, 6 runs (28 atoms, 2×2×2 k-mesh, spin-polarised): 17 to 31 s each on 4 vCPUs (AMD EPYC), summing to 2.4 min.", "PBEsol+U search for the lowest filling of the orbitals (28 atoms, 2×2×2 k-mesh, spin-polarised, light settings): 19 s on 4 vCPUs (AMD EPYC).", "HSE06 single point with band energies (28 atoms, 25 k-points, bands at 2 k-points, spin-polarised): 4.5 min on 32 vCPUs (AMD EPYC).", "Together these used 3.9 vCPU-hours."]}}